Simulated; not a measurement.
{"material": "Gd₃Si₅ on AlGaSb₂(001)", "family": "semiconductors under one contact", "design": {"semiconductor": "AlGaSb2", "face": "(001)", "contact": "Gd3Si5"}, "name": "Gd₃Si₅ on AlGaSb₂(001)", "semiconductor": "AlGaSb2", "semiconductor_face": "(001)", "contact": "Gd3Si5", "contact_structure": "AlB₂ type with ordered vacancies", "contact_space_group": "P-62m", "spin": "none, so any magnetic order is left out", "terminating_element": null, "segregated_element": null, "method": "Periodic cells of alternating semiconductor and contact, each with two interfaces and its own orientation of the contact, which takes the strain. The learned potential PET-MAD chose each cell's endings and arrangement. Our DFT code then relaxed all but the semiconductor's middle in r²SCAN (PAW, 480 eV). A barrier joins r²SCAN's Fermi level to the bulk's HSE06 band edges through the electrostatic potential in that middle, with spin–orbit coupling in the valence edge. It and the interface energy are means of the cell's two interfaces. The interface energy is against the bulk semiconductor and the strained contact, whose strain energy is the learned potential's, at the chemical potentials given, which are in the middle of any range that is left free, and against the pure element for any added atoms. That with no reservoir has each cell at the potentials that favour it least, of those that the two crystals allow with the difference between the two mixed elements held as given. A relaxation has settled once its forces are under 0.12 eV/Å and the next step promises under 0.03 eV, or once they are under 0.35 eV/Å and two steps have gained under 0.03 eV.", "check_against_measurements": {"summary": "The calculated electron barriers were compared with 84 published values, for cleanly laid metals and a few silicides on 16 semiconductors, and their difference between two semiconductors under one contact was 0.42 eV off (root mean square), or 0.38 eV without two partly finished cases. Diamond, SiC, GaN and ZnO were then set aside, as their barriers had been 0.6 to 1.2 eV off in separate checks of changing the contact, and on the other eleven it was 0.30 eV off, against 0.58 eV for predicting none, with barriers that were 0.16 eV too low on average, and nearly 0.4 eV on ZnS, ZnTe and CdTe. The difference between two contacts on one III–V crystal was worse than predicting none, and so was that between two nitrides or other such compounds on Si or Ge. On Ge, counting a later comparison, six of the seven contacts that were calculated under 0.35 eV measure 0.49 to 0.60. The ordered alloys, InAs, GaSb, AlSb, AlP, BP, BAs, BeTe, CdSe, the polar faces of CdS, compound contacts on any of these but Si and Ge, hole barriers, interface energies and the effect of changing the face are unchecked.", "properties": {"electron barrier": {"bar": "missed, with an error in a change of 0.42 eV, against a bar of 0.40 and 1.50 for predicting no change, once two partly finished cases are counted", "least_change_taken_as_resolved": "0.45 eV"}}, "failed": {"a barrier's change between two contacts on one III–V crystal": "an error in a change of 0.22 eV, against a bar of 0.40 and 0.17 for predicting no change", "a barrier's change between two nitrides or other such compounds on Si or Ge": "an error in a change of 0.36 eV, against a bar of 0.40 and 0.26 for predicting no change"}}, "known_limit": "Where our DFT code holds a lanthanide's 4f shell in the core, it uses pslibrary's PAW files with an added f projector. That projector was set by agreement with VASP, so a repeat in VASP isn't wholly independent.", "notes": ["with one cell, the barrier is that of the arrangement found, and another search could give a different one", "the 4f electrons of Gd are held in the core, as for a trivalent atom", "every interface is clean and at 0 K; the search lets the outer 3 to 4 Å of each crystal mix, which for a reactive metal can take up most or all of the contact, as that may be only 11 Å thick", "the search is short and can miss the lowest arrangement, and the barriers have no image lowering or band bending", "the k-mesh is shifted to leave out the zone's centre, so states at a band's very edge aren't sampled; a negative barrier means that the Fermi level lies in the band, and its size is rough", "VASP supplied the band edges' small steps from the k-mesh to the true extrema, and the spin–orbit shift", "the learned potential was given Y in place of Gd", "the two mixed elements' chemical potentials differ as the energies of formation of AlSb and GaSb do, or as nearly as the contact allows", "AlGaSb₂ is an ordered crystal, which stands for the alloy with equal parts", "a parent compound's calculated gap is 0.2 to 0.4 eV too narrow, so this crystal's is probably narrower than the real alloy's"], "caution": "Some of these results are doubtful; see the notes after them.", "electron_barrier_eV": 0.33, "hole_barrier_eV": 0.52, "hse06_band_gap_eV": 0.85, "interface_energy_J_per_m2": 0.37, "interface_energy_with_no_reservoir_J_per_m2": 0.83, "values_are": "means over the cells", "cells_without_a_result": 0, "barrier_standard_error_eV": 0.14, "barrier_standard_error_is": "from the 0.14 eV by which such a contact's cells usually scatter", "chemical_potentials_against_the_elements_eV": {"Al": -0.3, "Ga": -0.23, "Sb": -0.23, "Gd": -0.98, "Si": -0.59}, "cells": [{"contact_face": "(10-10)", "contact_strains_percent": [4.2, -2.4], "area_angstrom2": 114.0, "formula": "Al24Ga24Gd38Sb55Si55", "electron_barrier_eV": 0.33, "hole_barrier_eV": 0.52, "interface_energy_J_per_m2": 0.37, "k_mesh": [4, 2, 1], "largest_force_eV_per_angstrom": 0.106, "relaxation_settled": true, "thickest_mixed_layer_angstrom": 0.8, "contact_atoms": 93, "contact_atoms_over_3.6_angstrom_from_the_semiconductors": 72, "structure_from_the_learned_potential": {"lattice_angstrom": [[8.716, 0.0, 0.0], [0.0, 13.075, 0.0], [0.634, 4.579, 43.928]], "species": ["Si", "Si", "Si", "Si", "Gd", "Gd", "Gd", "Si", "Si", "Gd", "Si", "Si", "Si", "Si", "Si", "Si", "Si", "Si", "Gd", "Gd", "Gd", "Gd", "Sb", "Gd", "Sb", "Sb", "Sb", "Sb", "Sb", "Sb", "Al", "Al", "Al", "Al", "Al", "Al", "Sb", "Sb", "Sb", "Sb", "Sb", "Sb", "Ga", "Ga", "Ga", "Ga", "Ga", "Ga", "Sb", "Sb", "Sb", "Sb", "Sb", "Sb", "Al", "Al", "Al", "Al", "Al", "Al", "Sb", "Sb", "Sb", "Sb", "Sb", "Sb", "Ga", "Ga", "Ga", "Ga", "Ga", "Ga", "Sb", "Sb", "Sb", "Sb", "Sb", "Sb", "Al", "Al", "Al", "Al", "Al", "Al", "Sb", "Sb", "Sb", "Sb", "Sb", "Sb", "Ga", "Ga", "Ga", "Ga", "Ga", "Ga", "Sb", "Sb", "Sb", "Sb", "Sb", "Sb", "Al", "Al", "Al", "Al", "Al", "Al", "Sb", "Sb", "Sb", "Sb", "Sb", "Sb", "Ga", "Ga", "Ga", "Ga", "Ga", "Ga", "Sb", "Sb", "Sb", "Gd", "Sb", "Sb", "Sb", "Gd", "Gd", "Gd", "Gd", "Si", "Si", "Si", "Si", "Si", "Si", "Si", "Si", "Si", "Gd", "Gd", "Gd", "Gd", "Gd", "Gd", "Gd", "Gd", "Si", "Si", "Si", "Si", "Si", "Si", "Si", "Si", "Gd", "Gd", "Gd", "Gd", "Si", "Si", "Si", "Si", "Si", "Si", "Si", "Si", "Si", "Si", "Si", "Si", "Gd", "Gd", "Gd", "Gd", "Gd", "Gd", "Gd", "Gd", "Si", "Si", "Si", "Si", "Si", "Si", "Si", "Si", "Gd", "Gd", "Gd", "Gd", "Si", "Si", "Si", "Si"], "cartesian_positions_angstrom": [[6.53, 7.391, -18.252], [2.208, 7.392, -18.255], [2.183, 0.828, -18.202], [6.547, 0.827, -18.202], [0.007, 8.585, -16.558], [0.009, 2.066, -16.484], [4.365, 2.053, -16.502], [2.15, 4.239, -16.385], [6.583, 4.237, -16.378], [4.367, 8.593, -16.412], [2.215, 10.699, -16.18], [6.519, 10.699, -16.18], [6.506, 6.577, -16.023], [2.233, 6.577, -16.026], [2.188, 0.072, -15.895], [6.554, 0.072, -15.895], [2.222, 2.694, -14.598], [6.509, 2.682, -14.598], [0.009, 5.281, -14.507], [4.366, 4.994, -14.506], [4.369, 11.795, -14.396], [0.01, 11.618, -14.374], [0.006, 8.413, -13.531], [0.007, 2.104, -12.734], [6.124, 8.804, -12.417], [2.607, 8.799, -12.413], [6.495, 13.005, -12.412], [2.236, 13.005, -12.414], [6.53, 4.422, -12.306], [2.199, 4.421, -12.302], [6.484, 6.683, -10.782], [2.231, 6.682, -10.78], [6.39, 2.149, -10.775], [2.336, 2.146, -10.774], [6.53, 10.898, -10.763], [2.193, 10.896, -10.765], [0.003, 2.16, -9.308], [8.715, 6.596, -9.301], [4.358, 6.537, -9.193], [4.361, 10.895, -9.208], [8.72, 10.851, -9.242], [4.363, 2.161, -9.112], [-0.001, -0.035, -7.728], [8.716, 4.397, -7.754], [8.716, 8.712, -7.679], [4.358, -0.066, -7.645], [4.358, 4.4, -7.65], [4.358, 8.726, -7.675], [6.537, 13.075, -6.152], [6.537, 4.358, -6.152], [6.537, 8.716, -6.152], [2.179, 0.0, -6.152], [2.179, 4.358, -6.152], [2.179, 8.716, -6.152], [6.537, 10.896, -4.608], [6.537, 2.179, -4.608], [6.537, 6.537, -4.608], [2.179, 10.896, -4.608], [2.179, 2.179, -4.608], [2.179, 6.537, -4.608], [0.0, 10.896, -3.064], [8.716, 2.179, -3.064], [8.716, 6.537, -3.064], [4.358, 10.896, -3.064], [4.358, 2.179, -3.064], [4.358, 6.537, -3.064], [0.0, 0.0, -1.532], [8.716, 4.358, -1.532], [8.716, 8.716, -1.532], [4.358, 0.0, -1.532], [4.358, 4.358, -1.532], [4.358, 8.716, -1.532], [6.537, 13.075, 0.0], [6.537, 4.358, 0.0], [6.537, 8.716, 0.0], [2.179, 0.0, 0.0], [2.179, 4.358, 0.0], [2.179, 8.716, 0.0], [6.537, 10.896, 1.544], [6.537, 2.179, 1.544], [6.537, 6.537, 1.544], [2.179, 10.896, 1.544], [2.179, 2.179, 1.544], [2.179, 6.537, 1.544], [0.0, 10.896, 3.088], [8.716, 2.179, 3.088], [8.716, 6.537, 3.088], [4.358, 10.896, 3.088], [4.358, 2.179, 3.088], [4.358, 6.537, 3.088], [0.0, 0.0, 4.62], [8.716, 4.358, 4.62], [8.716, 8.716, 4.62], [4.358, 0.0, 4.62], [4.358, 4.358, 4.62], [4.358, 8.716, 4.62], [6.537, 13.075, 6.152], [6.537, 4.358, 6.152], [6.537, 8.716, 6.152], [2.179, 0.0, 6.152], [2.179, 4.358, 6.152], [2.179, 8.716, 6.152], [6.409, 10.917, 7.706], [6.397, 2.153, 7.699], [6.677, 6.54, 7.656], [2.104, 10.925, 7.703], [2.104, 2.154, 7.71], [2.383, 6.534, 7.65], [0.212, 6.512, 9.143], [8.576, 1.911, 9.212], [4.567, 6.526, 9.222], [8.59, 11.156, 9.228], [4.233, 2.035, 9.316], [4.231, 11.046, 9.312], [0.55, 8.985, 10.478], [0.332, 4.049, 10.56], [4.645, 8.785, 10.616], [4.696, 4.278, 10.643], [3.73, 0.007, 11.187], [8.074, 0.018, 11.228], [7.015, 8.996, 12.049], [2.545, 4.363, 12.234], [6.935, 4.467, 12.238], [0.436, 6.56, 12.243], [2.604, 8.668, 12.32], [1.378, -0.013, 12.865], [5.717, 0.022, 12.868], [0.592, 10.051, 14.1], [0.56, 3.008, 14.047], [4.956, 3.067, 14.053], [5.012, 9.965, 14.128], [7.039, 7.253, 14.103], [2.772, 4.593, 15.577], [7.131, 4.552, 15.575], [7.188, 11.203, 15.713], [2.845, 11.034, 15.791], [2.798, 8.626, 15.73], [2.824, 2.192, 15.859], [7.173, 2.146, 15.885], [7.175, 8.847, 15.938], [5.007, 0.07, 16.08], [0.695, 0.068, 16.087], [0.563, 6.618, 16.076], [4.991, 6.611, 16.085], [0.668, 9.85, 17.907], [0.632, 3.304, 17.86], [4.976, 9.846, 17.927], [4.996, 3.295, 17.888], [2.833, 11.988, 17.924], [2.806, 5.41, 17.838], [7.188, 11.976, 17.92], [7.161, 5.401, 17.832], [2.823, 1.246, 18.031], [2.81, 7.76, 17.981], [7.182, 1.228, 18.049], [7.166, 7.746, 18.015], [0.647, 13.051, 19.823], [0.633, 6.495, 19.794], [5.001, 13.05, 19.823], [4.992, 6.494, 19.799], [2.82, 10.82, 19.939], [2.814, 4.286, 19.9], [7.18, 10.806, 19.934], [7.179, 4.277, 19.899], [2.827, 1.916, 20.352], [2.82, 8.448, 20.298], [7.182, 1.907, 20.361], [7.179, 8.433, 20.334], [2.826, 12.374, 21.792], [2.817, 5.82, 21.777], [7.181, 12.374, 21.786], [7.178, 5.807, 21.775], [0.639, 3.364, 21.788], [0.642, 9.897, 21.771], [4.999, 3.369, 21.785], [4.995, 9.894, 21.772], [0.643, -0.025, 23.757], [0.639, 6.49, 23.73], [5.002, -0.025, 23.761], [5.001, 6.49, 23.728], [2.827, 1.916, 23.247], [2.82, 8.419, 23.156], [7.177, 1.913, 23.248], [7.181, 8.43, 23.171], [2.818, 4.284, 23.665], [2.827, 10.801, 23.637], [7.181, 4.28, 23.669], [7.172, 10.807, 23.636], [0.641, 3.306, 25.713], [0.641, 9.858, 25.595], [4.999, 3.309, 25.688], [5.002, 9.846, 25.624], [2.837, 1.244, 25.574], [2.819, 7.742, 25.46], [7.162, 1.243, 25.575], [7.182, 7.742, 25.468]]}, "structure_relaxed_in_r2scan": {"lattice_angstrom": [[8.716, 0.0, 0.0], [0.0, 13.075, 0.0], [0.633, 4.582, 43.97]], "species": ["Si", "Si", "Si", "Si", "Gd", "Gd", "Gd", "Si", "Si", "Gd", "Si", "Si", "Si", "Si", "Si", "Si", "Si", "Si", "Gd", "Gd", "Gd", "Gd", "Sb", "Gd", "Sb", "Sb", "Sb", "Sb", "Sb", "Sb", "Al", "Al", "Al", "Al", "Al", "Al", "Sb", "Sb", "Sb", "Sb", "Sb", "Sb", "Ga", "Ga", "Ga", "Ga", "Ga", "Ga", "Sb", "Sb", "Sb", "Sb", "Sb", "Sb", "Al", "Al", "Al", "Al", "Al", "Al", "Sb", "Sb", "Sb", "Sb", "Sb", "Sb", "Ga", "Ga", "Ga", "Ga", "Ga", "Ga", "Sb", "Sb", "Sb", "Sb", "Sb", "Sb", "Al", "Al", "Al", "Al", "Al", "Al", "Sb", "Sb", "Sb", "Sb", "Sb", "Sb", "Ga", "Ga", "Ga", "Ga", "Ga", "Ga", "Sb", "Sb", "Sb", "Sb", "Sb", "Sb", "Al", "Al", "Al", "Al", "Al", "Al", "Sb", "Sb", "Sb", "Sb", "Sb", "Sb", "Ga", "Ga", "Ga", "Ga", "Ga", "Ga", "Sb", "Sb", "Sb", "Gd", "Sb", "Sb", "Sb", "Gd", "Gd", "Gd", "Gd", "Si", "Si", "Si", "Si", "Si", "Si", "Si", "Si", "Si", "Gd", "Gd", "Gd", "Gd", "Gd", "Gd", "Gd", "Gd", "Si", "Si", "Si", "Si", "Si", "Si", "Si", "Si", "Gd", "Gd", "Gd", "Gd", "Si", "Si", "Si", "Si", "Si", "Si", "Si", "Si", "Si", "Si", "Si", "Si", "Gd", "Gd", "Gd", "Gd", "Gd", "Gd", "Gd", "Gd", "Si", "Si", "Si", "Si", "Si", "Si", "Si", "Si", "Gd", "Gd", "Gd", "Gd", "Si", "Si", "Si", "Si"], "cartesian_positions_angstrom": [[6.524, 7.411, -18.282], [2.21, 7.412, -18.288], [2.181, 0.845, -18.259], [6.55, 0.842, -18.254], [0.006, 8.593, -16.599], [0.008, 2.062, -16.546], [4.364, 2.041, -16.552], [2.159, 4.199, -16.37], [6.568, 4.202, -16.366], [4.365, 8.596, -16.504], [2.204, 10.665, -16.193], [6.522, 10.665, -16.186], [6.5, 6.555, -16.083], [2.227, 6.552, -16.092], [2.181, 0.021, -16.005], [6.549, 0.021, -16.001], [2.222, 2.664, -14.607], [6.507, 2.66, -14.609], [0.006, 5.239, -14.547], [4.361, 4.989, -14.52], [4.365, 11.813, -14.427], [0.007, 11.643, -14.406], [0.004, 8.417, -13.547], [0.006, 2.124, -12.709], [6.162, 8.794, -12.4], [2.563, 8.794, -12.399], [6.492, 13.036, -12.406], [2.236, 13.037, -12.406], [6.52, 4.427, -12.289], [2.204, 4.43, -12.286], [6.502, 6.676, -10.754], [2.216, 6.678, -10.753], [6.385, 2.156, -10.744], [2.339, 2.157, -10.742], [6.533, 10.913, -10.767], [2.187, 10.913, -10.768], [0.003, 2.175, -9.286], [8.717, 6.6, -9.255], [4.359, 6.551, -9.177], [4.36, 10.901, -9.208], [8.718, 10.871, -9.232], [4.362, 2.175, -9.086], [0.0, -0.016, -7.722], [8.717, 4.391, -7.742], [8.716, 8.726, -7.674], [4.358, -0.056, -7.645], [4.358, 4.409, -7.645], [4.358, 8.735, -7.67], [6.537, 13.075, -6.152], [6.537, 4.358, -6.152], [6.537, 8.716, -6.152], [2.179, 0.0, -6.152], [2.179, 4.358, -6.152], [2.179, 8.716, -6.152], [6.537, 10.896, -4.608], [6.537, 2.179, -4.608], [6.537, 6.537, -4.608], [2.179, 10.896, -4.608], [2.179, 2.179, -4.608], [2.179, 6.537, -4.608], [0.0, 10.896, -3.064], [8.716, 2.179, -3.064], [8.716, 6.537, -3.064], [4.358, 10.896, -3.064], [4.358, 2.179, -3.064], [4.358, 6.537, -3.064], [0.0, 0.0, -1.532], [8.716, 4.358, -1.532], [8.716, 8.716, -1.532], [4.358, 0.0, -1.532], [4.358, 4.358, -1.532], [4.358, 8.716, -1.532], [6.537, 13.075, 0.0], [6.537, 4.358, 0.0], [6.537, 8.716, 0.0], [2.179, 0.0, 0.0], [2.179, 4.358, 0.0], [2.179, 8.716, 0.0], [6.537, 10.896, 1.544], [6.537, 2.179, 1.544], [6.537, 6.537, 1.544], [2.179, 10.896, 1.544], [2.179, 2.179, 1.544], [2.179, 6.537, 1.544], [0.0, 10.896, 3.088], [8.716, 2.179, 3.088], [8.716, 6.537, 3.088], [4.358, 10.896, 3.088], [4.358, 2.179, 3.088], [4.358, 6.537, 3.088], [0.0, 0.0, 4.62], [8.716, 4.358, 4.62], [8.716, 8.716, 4.62], [4.358, 0.0, 4.62], [4.358, 4.358, 4.62], [4.358, 8.716, 4.62], [6.537, 13.075, 6.152], [6.537, 4.358, 6.152], [6.537, 8.716, 6.152], [2.179, 0.0, 6.152], [2.179, 4.358, 6.152], [2.179, 8.716, 6.152], [6.423, 10.917, 7.719], [6.405, 2.154, 7.715], [6.664, 6.539, 7.657], [2.118, 10.926, 7.712], [2.112, 2.155, 7.724], [2.376, 6.534, 7.655], [0.191, 6.521, 9.116], [8.581, 1.912, 9.227], [4.555, 6.529, 9.229], [8.608, 11.149, 9.242], [4.238, 2.05, 9.341], [4.243, 11.052, 9.325], [0.57, 8.956, 10.476], [0.34, 4.083, 10.542], [4.668, 8.781, 10.633], [4.71, 4.307, 10.687], [3.716, 0.011, 11.192], [8.066, 0.013, 11.238], [7.015, 8.995, 12.03], [2.544, 4.373, 12.234], [6.952, 4.422, 12.236], [0.444, 6.555, 12.24], [2.64, 8.629, 12.331], [1.399, -0.023, 12.836], [5.726, 0.02, 12.847], [0.596, 10.009, 14.149], [0.592, 3.028, 14.089], [4.968, 3.052, 14.077], [5.04, 9.978, 14.158], [7.012, 7.279, 14.062], [2.794, 4.52, 15.694], [7.139, 4.506, 15.641], [7.185, 11.147, 15.766], [2.844, 10.992, 15.845], [2.806, 8.602, 15.714], [2.834, 2.121, 15.842], [7.175, 2.105, 15.87], [7.183, 8.801, 15.923], [4.994, 0.056, 16.13], [0.701, 0.054, 16.125], [0.55, 6.619, 16.089], [5.009, 6.607, 16.093], [0.65, 9.858, 17.946], [0.644, 3.297, 17.896], [4.992, 9.853, 17.936], [4.986, 3.302, 17.904], [2.83, 11.995, 17.938], [2.798, 5.43, 17.877], [7.189, 12.002, 17.929], [7.163, 5.41, 17.845], [2.822, 1.239, 18.03], [2.805, 7.763, 17.969], [7.179, 1.243, 18.059], [7.16, 7.745, 18.019], [0.652, 13.059, 19.832], [0.624, 6.504, 19.794], [4.991, 13.055, 19.833], [4.998, 6.498, 19.793], [2.819, 10.828, 19.949], [2.816, 4.316, 19.929], [7.18, 10.824, 19.94], [7.179, 4.292, 19.913], [2.82, 1.96, 20.328], [2.818, 8.46, 20.298], [7.174, 1.925, 20.371], [7.176, 8.451, 20.34], [2.818, 12.35, 21.803], [2.812, 5.835, 21.784], [7.177, 12.343, 21.795], [7.176, 5.813, 21.784], [0.64, 3.379, 21.805], [0.638, 9.906, 21.79], [4.999, 3.385, 21.8], [5.002, 9.903, 21.784], [0.636, -0.019, 23.764], [0.639, 6.509, 23.73], [5.002, -0.024, 23.763], [4.998, 6.509, 23.739], [2.824, 1.95, 23.291], [2.819, 8.431, 23.156], [7.173, 1.954, 23.296], [7.174, 8.447, 23.18], [2.814, 4.306, 23.665], [2.822, 10.811, 23.654], [7.177, 4.307, 23.668], [7.17, 10.821, 23.656], [0.64, 3.309, 25.714], [0.639, 9.868, 25.627], [4.998, 3.322, 25.701], [5.0, 9.85, 25.666], [2.834, 1.245, 25.592], [2.82, 7.759, 25.48], [7.162, 1.245, 25.596], [7.178, 7.757, 25.49]]}}], "notes_on_the_results": {"notes": ["in cell 1 the two interfaces together are rich in the semiconductor's anions, as the search could choose among a face's endings and add atoms; a real contact with fewer to draw on could have another barrier", "the search could add or remove atoms at the chemical potentials given, as if from a reservoir, and the interface energy includes what that gained; had the two crystals been their only source, with pure elements left over or the alloy's proportions shifted, the same cells would give 0.83 J/m², or less if those elements reacted in turn", "along (001) this ordered alloy is a stack of pure planes, and the search tried only three of each face's four endings, so which parent compound's layer meets the contact, and a surplus of up to a plane, may come from that limit or from only a slight preference"]}, "run_times": ["structure search with the learned potential PET-MAD (196 atoms): 966 s on 16 vCPUs (AMD EPYC).", "r²SCAN relaxation in our DFT code (196 atoms): 548 s on 60 vCPUs (Intel Xeon).", "r²SCAN single point in our DFT code (196 atoms): 697 s on 60 vCPUs (Intel Xeon)."]}